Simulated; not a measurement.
{"formula": "Ca3ZnON2", "space_group": "P4/mmm", "property": "spin–orbit splittings at the band edges", "method": {"name": "r²SCAN with spin–orbit coupling", "program": "dft", "known_error": "In our tests on 11 semiconductors with no atom heavier than tellurium, r²SCAN's split-off energies were typically 5% under the measured ones (in Carrier and Wei, arXiv:cond-mat/0403409), while its gaps are usually too narrow, and its spin splittings have had only one test against measurement (Sakano et al., arXiv:1205.3005)."}, "notes": ["The bands, and so the gap, were made self-consistent with spin–orbit coupling, with no atom moved.", "The crystal has an inversion, which with time reversal keeps every level twofold, so no band's spins are split."], "structure": {"cell": {"a": 3.526, "c": 8.598}, "sites": [["Ca", "1a", 0, 0, 0], ["Ca", "2h", 0.5, 0.5, 0.266], ["Zn", "1b", 0, 0, 0.5], ["O", "1c", 0.5, 0.5, 0], ["N", "2g", 0, 0, 0.2879]], "relaxed_in": "r²SCAN", "starting_structure": "a calculated one from the Alexandria database"}, "values": {"r²SCAN_gap_without_the_coupling_eV": 0.84, "r²SCAN_gap_with_the_coupling_eV": 0.82, "valence_top_at": "Z", "conduction_bottom_at": "R", "valence_spin_splitting_meV": 0, "valence_spin_splitting_coefficient_α_eV_Å": 0, "conduction_spin_splitting_meV": 0, "conduction_spin_splitting_coefficient_α_eV_Å": 0}, "ground_state": {"method": "r²SCAN", "program": "dft", "energy_above_hull_meV_per_atom": 11, "magnetic_order": "none"}, "notes_on_the_results": {"notes": ["Without the coupling, neither edge is a threefold level that lies clear of the other bands, so no split-off energy is given.", "The remaining notes are on the crystal's structure and ground state.", "At its size, the gap in r²SCAN is typically 20 to 40% too narrow, by our tests, and can be under half the real one."]}, "run_times": {"this_property": ["r²SCAN+SOC single point with band energies (7 atoms, 128 k-points, with a search for the band edges over many further k-points): 7 s on 16 vCPUs (AMD EPYC)."]}}